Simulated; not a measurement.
{"formula": "Cr(SeO3)F", "space_group": "P-1", "property": "effective masses", "method": {"name": "r²SCAN+U without spin–orbit coupling or phonons, as the bare bands' conductivity masses, averaged over each edge's carriers at 300 K", "program": "The DFT code and BoltzTraP2 26.3.1"}, "notes": ["A carrier's mass is the harmonic mean over directions.", "The distance to the next band is the least at one k-point, among the states within 0.1 eV of the edge.", "The moments are held in their order, which a real crystal may have lost at 300 K. Another order, even of nearly the same energy, can halve or double a heavy mass.", "These masses can depend strongly on the U, and with the same U two codes differed by a quarter in one of our tests. Real carriers in such a crystal may hop as small polarons, which are left out.", "The remaining notes are on the crystal's structure and ground state.", "In our tests on oxides, the gap in r²SCAN with a U missed measured ones by 0.5 eV on average, and was about as often too wide as too narrow.", "r²SCAN+U can choose the wrong magnetic order, or give one to a crystal that really has none."], "caution": "Some of these results are doubtful; see the notes after them.", "values": {"electron_mass_mₑ": 1.7, "electron_masses_by_direction_mₑ": {"along a": 0.79, "at 4° from c": 2.5, "at 4° from the normal to the ac plane": 9.9}, "electron_density_of_states_mass_mₑ": 2.9, "effective_density_of_conduction_states_at_300_K_per_cm3": 1.2e+20, "distance_to_the_next_conduction_band_of_its_spin_eV": 0.04, "hole_mass_mₑ": 6.0, "hole_masses_by_direction_mₑ": {"at 20° from the normal to the ab plane": 3.4, "at 19° from [11−1]": 7.4, "at 11° from a": 14}, "hole_density_of_states_mass_mₑ": 8.6, "effective_density_of_valence_states_at_300_K_per_cm3": 6.3e+20, "distance_to_the_next_valence_band_of_its_spin_eV": 0.01}, "structure": {"cell": {"a": 3.886, "b": 6.267, "c": 6.313, "alpha": 101.98, "beta": 89.93, "gamma": 101.75}, "sites": [["Cr", "2i", 0.0721, 0.2163, 0.1795], ["Se", "2i", 0.205, 0.7778, 0.3295], ["O", "2i", 0.0389, 0.1181, 0.8541], ["O", "2i", 0.1214, 0.2691, 0.4952], ["O", "2i", 0.2135, 0.5297, 0.1779], ["F", "2i", 0.4273, 0.7944, 0.8167]], "relaxed_in": "r²SCAN+U (U = 1 eV on Cr)", "starting_structure": "a calculated one from the Open Quantum Materials Database"}, "ground_state": {"method": "r²SCAN+U", "program": "dft", "energy_above_hull_meV_per_atom": 0, "magnetic_order": "antiferromagnetic"}, "notes_on_the_results": {"notes": ["The magnetic cell is twice as large as the crystal's primitive cell. That folds the bands, so the next band can be the same one, brought from another wavevector."], "on_the_method": {"known_error": "We have no test on magnets or on bands as narrow as its holes', whose masses depend strongly on the functional and the U, and whose real carriers often hop as small polarons."}}, "run_times": {"this_property": ["r²SCAN+U single point with band energies, 6 runs (24 atoms, 144 k-points, spin-polarised): from 17 s (bands at 1 k-point) to 73 s (bands at 320 k-points) on 16 vCPUs (AMD EPYC), summing to 5.0 min.", "BoltzTraP2, band interpolation and Boltzmann transport (24 atoms, 14 bands, 629 irreducible k-points): 18 s on 4 vCPUs (AMD EPYC).", "Together these used 81 vCPU-minutes."]}}